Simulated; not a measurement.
{"formula": "TlAg2TeBr8", "space_group": "P2/m", "property": "orbital make-up of the electronic states", "method": {"name": "r²SCAN+rVV10, with Löwdin's projections of the states", "program": "our DFT code", "known_error": "In our tests on 61 crystals, our DFT code and VASP agreed within 0.05 eV on a centre and 1 point on a share nine times in ten, but another choice of orbitals often changes a share by 10 to 60% of itself, and typically moves a centre by 0.1 eV, or by 0.3 for an early metal's d and 0.7 for a metal's p."}, "notes": ["Our DFT code projects the states on free atoms' orbitals, made orthogonal by Löwdin's method, and our own script averages over energy, so counts and shares are approximate.", "A shell's centre is the mean energy of the middle 80% of its filled states, over all its element's atoms, and its marks are the means around their 10% and 90% points. Its count includes its share of the bonds, so a formally empty shell has one too.", "Energies are from the Fermi level, and states are counted down to −12 eV, or −17 for Tl 6s, Tl 6p, Te 5s, Te 5p and Br 4p. A shell may have gaps between its marks, so its centre is a mean and needn't be a level. Weight in a distant band can pull a mark far out, and the centre too.", "Densities of states are of both spins, and are converged to about 5%, except beside narrow peaks and in dips. Those at the Fermi level are averaged over about 0.1 eV, so beside a steep edge they take in its tail.", "The rest of the states lies in shells that aren't named, such as most elements' outer s, or in no orbital, as between the atoms. Most metals' empty p shells aren't projected on, so their neighbours' counts and shares take in part of that weight.", "These states are calculated without spin–orbit coupling, which would split Br 4p, Te 5p and Tl 6p."], "caution": "The crystal's structure or ground state is in some doubt; see the notes after the results.", "values": {"filled_shells": {"Tl 6s": {"electrons_per_atom": 1.7, "centre_eV": -4.65, "lower_mark_eV": -6.7, "upper_mark_eV": -0.3}, "Tl 6p": {"electrons_per_atom": 1.1, "centre_eV": null, "lower_mark_eV": null, "upper_mark_eV": -1.9}, "Ag 4d": {"electrons_per_atom": 9.9, "centre_eV": -2.97, "lower_mark_eV": -4.1, "upper_mark_eV": -1.3}, "Te 5s": {"electrons_per_atom": 2.0, "centre_eV": -11.86, "lower_mark_eV": -16.1, "upper_mark_eV": -3.5}, "Te 5p": {"electrons_per_atom": 2.9, "centre_eV": null, "lower_mark_eV": null, "upper_mark_eV": -3.2}, "Br 4p": {"electrons_per_atom": 5.3, "centre_eV": -2.7, "lower_mark_eV": -5.0, "upper_mark_eV": -1.2}}, "states_at_the_fermi_level_per_eV_per_atom": 0.16, "mean_states_per_eV_per_atom_in_ranges_from_the_fermi_level": {"−1.5 to 0 eV": 0.56, "−0.3 to 0 eV": 0.2, "0 to 0.3 eV": 0.17, "0 to 1.5 eV": 0.12}, "shares_at_the_fermi_level_percent": {"Br 4p": 58, "Tl 6s": 29, "Ag 4d": 7, "Te 5p": 1, "Tl 6p": 1, "the rest": 3}, "states_at_the_fermi_level_per_eV_per_atom_of_its_element": {"Tl 6s": 0.54, "Tl 6p": 0.02, "Ag 4d": 0.067, "Te 5s": 0.006, "Te 5p": 0.022, "Br 4p": 0.13}}, "structure": {"cell": {"a": 6.417, "b": 8.546, "c": 6.752, "beta": 92.93}, "sites": [["Tl", "1a", 0, 0, 0], ["Ag", "2l", 0.5, 0.2482, 0.5], ["Te", "1b", 0, 0.5, 0], ["Br", "2m", 0.2899, 0, 0.3316], ["Br", "2n", 0.2579, 0.5, 0.3371], ["Br", "4o", 0.2442, 0.2787, 0.8329]], "relaxed_in": "r²SCAN+rVV10", "starting_structure": "a calculated one from the Alexandria database"}, "ground_state": {"method": "r²SCAN+rVV10", "program": "our DFT code", "energy_above_hull_meV_per_atom": 63, "magnetic_order": "none"}, "notes_on_the_results": {"notes": ["Part of Tl 6p lies far down, among the s bands, which pull its lower mark down to −15.3 eV, and can pull its centre too, which comes out at −6.16 eV, so neither is given as a value.", "Part of Te 5p lies far down, among the s bands, which pull its lower mark down to −11.9 eV, and can pull its centre too, which comes out at −5.68 eV, so neither is given as a value.", "Within 1.5 eV of the Fermi level the density of states, per eV and atom and averaged over about 0.1 eV, is highest (1.32) at the lower end of that range. Unaveraged, it is under 0.002, as in a gap or a very light band, from about +0.47 to +1.02 eV.", "The remaining notes are on the crystal's structure and ground state.", "The crystal's relaxation moved far from the starting structure.", "The crystal's relaxation began in space group P-1 with 12 atoms in the primitive cell, and ended within 0.03 Å of the higher symmetry of space group P2/m.", "The ground state's Fermi level lies about 0.5 eV below a gap of about 0.5 eV, with 1 hole between them for every 12 atoms.", "In our runs, under 1% of the halogen-rich crystals that began from a measured structure were metals without moments. So the real crystal may distort, split its valences or take moments, and have a gap, though HSE06 seldom opened one in such a metal's own structure."]}, "run_times": {"this_property": ["Our DFT code, r²SCAN+rVV10 single point with density of states (12 atoms, 144 k-points, 800-point k-mesh for the density of states): 2.4 min on 16 vCPUs (Intel Xeon)."]}}